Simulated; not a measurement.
{"formula": "La3Al2Ge4", "space_group": "C2/m", "property": "plasma frequency and Fermi velocity", "method": {"name": "r²SCAN", "program": "The DFT code and BoltzTraP2 26.3.1", "known_error": "In our tests on 28 metals, its plasma frequencies missed the measured ones by 13% in the median and were mostly too high, most of all in the magnets Fe and FeSn, at 1.7 and 2.6 times the measured."}, "notes": ["BoltzTraP2 interpolated the bands from 5612 irreducible k-points. The sums over the Fermi surface are at 300 K, without spin–orbit coupling. The plasma frequency is Drude's, unscreened. All electrons are taken to have one mean free path λ, which isn't calculated. Correlations that make electrons heavier are left out."], "structure": {"cell": {"a": 11.654, "b": 4.282, "c": 8.719, "beta": 100.07}, "sites": [["La", "2a", 0, 0, 0], ["La", "4i", 0.3376, 0, 0.3306], ["Al", "4i", 0.3969, 0, 0.7334], ["Ge", "4i", 0.0736, 0, 0.3988], ["Ge", "4i", 0.2697, 0, 0.9347]], "relaxed_in": "r²SCAN", "starting_structure": "a calculated one from the Alexandria database"}, "values": {"plasma_frequency_eV": 3.7, "rms_fermi_velocity_1e5_m_per_s": 5.69, "resistivity_times_mean_free_path_1e-16_ohm_m2": 21.5, "lowest_plasma_frequency_eV": 2.92, "highest_plasma_frequency_eV": 4.04, "resistivity_times_mean_free_path_along_best_axis_1e-16_ohm_m2": 18.1, "resistivity_times_mean_free_path_along_worst_axis_1e-16_ohm_m2": 32.8}, "ground_state": {"method": "r²SCAN", "program": "dft", "energy_above_hull_meV_per_atom": 57, "magnetic_order": "none"}, "notes_on_the_results": {"notes": ["The plasma frequency is 4.04 eV at 12° from [10−1], 4.03 along b and 2.92 at 21° from the normal to the ab plane, with a root mean square of 3.70. On their own k-mesh, these sums have 0.38 states per eV and atom at the Fermi level.", "The resistivity times λ is 18.1 × 10⁻¹⁶ Ω m² at 15° from a, 18.5 along b and 32.8 at 15° from the normal to the ab plane, with a harmonic mean of 21.5."]}, "run_times": {"this_property": ["r²SCAN single point with band energies, 11 runs (9 atoms, 200 k-points): from 11 s (bands at 112 k-points) to 59 s (bands at 1,870 k-points) on 16 vCPUs, summing to 5.5 min.", "BoltzTraP2, band interpolation and Boltzmann transport, 4 runs (9 atoms): from 4 s (4 bands, 112 irreducible k-points) to 17 s (5 bands, 2,023 irreducible k-points) on 4 vCPUs (AMD EPYC), summing to 29 s.", "BoltzTraP2, band interpolation and Boltzmann transport (9 atoms, 5 bands, 5,612 irreducible k-points): 67 s on 32 vCPUs (Intel Xeon).", "Together these used 2.1 vCPU-hours."]}}